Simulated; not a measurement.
{"formula": "ZrS3", "space_group": "P2_1/m", "property": "the electronic and static permittivities, Born charges and optical vibrations at Γ", "method": {"name": "a repeat of the dielectric response, starting from the crystal as relaxed in r²SCAN+rVV10", "program": "VASP 6.6.1", "the_first_calculation_was_run_in": "r²SCAN+rVV10", "as_run": ["The repeat took the electronic permittivity from our DFT code, so it doesn't test that."], "by_quantity": ["static permittivity: r²SCAN+rVV10; with our DFT code's ε∞"], "the_first_calculation_in_general": "Perturbation theory gives the electronic permittivity and, except in most magnets, the Born charges. Where it can't take the ground state's functional, another stands in. Harmonic vibrations give the ions' part. Against measurements, r²SCAN's electronic permittivity was typically 5% off (HSE06's 2%), at worst 31% high or 66% low, and the top frequency 3%. Across 120 crystals, r²SCAN's static permittivity was typically 4% off below 20, and 21% above. Our DFT code gives the electrons' response and force constants. A repeat uses VASP. Our own scripts take slopes where runs give only forces or Berry phases, impose symmetry and sum rules, find the modes, and apply Gonze and Lee's formulas."}, "notes": ["The repeat took the electronic permittivity from our DFT code, so it doesn't test that."], "values": {"static_permittivity": "10.1 (with our DFT code's ε∞)", "lowest_optical_vibration_at_Γ_in_cm⁻¹": 83, "highest_vibration_at_Γ_without_the_longitudinal_shift_in_cm⁻¹": 533, "highest_vibration_at_Γ_with_the_longitudinal_shift_in_cm⁻¹": 533}, "structure": {"cell": {"a": 5.147, "b": 3.637, "c": 9.014, "beta": 97.38}, "sites": [["Zr", "2e", 0.2153, 0.25, 0.3453], ["S", "2e", 0.0274, 0.25, 0.8285], ["S", "2e", 0.626, 0.25, 0.8317], ["S", "2e", 0.7375, 0.25, 0.4456]], "relaxed_in": "r²SCAN+rVV10", "starting_structure": "a calculated one from the Materials Project"}, "notes_on_the_results": {"notes": ["The electronic permittivity wasn't repeated. The second code's response to finite fields didn't converge.", "VASP calculated the Born charges from Berry phases, and the vibrations at Γ from displacements, in r²SCAN+rVV10, for the crystal as our DFT code relaxed it.", "Born charges in e, as means over directions: Zr +3.55 (principal values +2.18, +2.83 and +5.65), S1 −0.84 (principal values −1.62, −0.81 and −0.10), S2 −0.80 (principal values −1.64, −0.74 and 0.00), S3 −1.91 (principal values −2.38, −2.22 and −1.14).", "Optical vibrations at Γ, without the longitudinal shift, run from 83 to 533 cm⁻¹, and number 21. The lowest one's kinetic energy is 74% S and 26% Zr, and the highest one's 99% S. With our DFT code's electronic permittivity, the highest frequency with the field of a long polar wave is 533 cm⁻¹.", "With our DFT code's electronic part, whose mean is 6.98, VASP's charges and vibrations give a static permittivity of 15.3 along b, and from 5.97 to 9.15 in the plane of a and c, with a mean of 10.1. For a field straight across the layers it is 5.97. The polar vibrations' mean frequency, weighted by what each adds and taken over inverse squares, is 252 cm⁻¹. That leaves out those under 236 cm⁻¹, which together add only 0.03."]}, "run_times": {"this_calculation": ["VASP, r²SCAN+rVV10 finite-field permittivity and Born charges with their ground state, with its SCF unconverged (8 atoms, 216 k-points): 3.4 h on 16 vCPUs (Intel Xeon).", "VASP, r²SCAN+rVV10 single point with Berry-phase polarisation, 17 runs (8 atoms, 192 k-points): 1.7 to 4.0 min each on 16 vCPUs, summing to 44 min.", "VASP, r²SCAN+rVV10 forces in one displaced cell for Γ phonons, 16 runs (8 atoms, 96 k-points): 70 s to 2.0 min each on 16 vCPUs, summing to 27 min.", "Together these used 73 vCPU-hours."]}}